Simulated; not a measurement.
{"formula": "Bi3SbSe3", "space_group": "P2_1/m", "property": "phonon spectrum", "method": {"name": "harmonic phonons by finite displacements in r²SCAN+rVV10", "program": "Our DFT code for the forces and phonopy 4.13 for the interpolation, with our own scripts for the force constants and sums", "known_error": "In our tests of r²SCAN, 11 of 136 crystals with a measured structure had an imaginary mode, and in 7 crystals whose lowest mode was at 20i to 73i cm⁻¹, VASP's lay within 9 cm⁻¹ of it."}, "notes": ["The force constants are from frozen waves at 8 distinct wavevectors, on a superlattice that is at least 8 Å across.", "The LO–TO splitting is from Born charges and ε∞ found by perturbation theory in our DFT code with r²SCAN.", "The zone's boundary is listed only where a wave doubles the cell.", "The dispersion's lines are in the reciprocal axes of the conventional cell, and run from Γ up to the wave that doubles the primitive cell. A point with * is interpolated, which is least sure for the lowest branches, and can make a real mode imaginary. At ζ = 0 the longitudinal modes have their shift for that direction. On a superlattice under 10 Å across, a low mode with * can be off by half or more, as one was in our test of HfVGe.", "A negative frequency is an imaginary one.", "Wavevectors q are in the reciprocal axes of the conventional cell.", "The vibrations are calculated without spin–orbit coupling, which can shift them with such heavy atoms.", "The remaining notes are on the crystal's structure and ground state.", "Without spin–orbit coupling, the gap in r²SCAN+rVV10 of a compound of Pb, Bi or Po can be far wider than the real one, as it is in PbTe and Bi₂Te₃.", "With spin–orbit coupling a gap in r²SCAN+rVV10 is usually too narrow, so it needn't be nearer the real one than the gap without."], "caution": "Some of these results are doubtful; see the notes after them.", "structure": {"cell": {"a": 8.706, "b": 4.248, "c": 12.115, "beta": 91.63}, "sites": [["Bi", "2e", 0.0985, 0.25, 0.1468], ["Bi", "2e", 0.617, 0.25, 0.1476], ["Bi", "2e", 0.641, 0.25, 0.6222], ["Sb", "2e", 0.6247, 0.25, 0.881], ["Se", "2e", 0.1191, 0.25, 0.876], ["Se", "2e", 0.1266, 0.25, 0.3716], ["Se", "2e", 0.6016, 0.25, 0.3794]], "relaxed_in": "r²SCAN+rVV10", "starting_structure": "a calculated one from the Alexandria database"}, "values": {"has_imaginary_modes": true, "most_imaginary_frequency_cm-1": -20, "most_imaginary_at": "q = (1/2, 0, 0)", "highest_frequency_cm-1": 179, "optical_frequencies_at_gamma_cm-1": [-17, 22, 23, 24, 31, 32, 33, 39, 41, 50, 52, 57, 63, 65, 69, 70, 74, 76, 78, 80, 93, 94, 95, 102, 103, 118, 121, 122, 126, 136, 137, 140, 142, 144, 151, 152, 159, 172, 177], "frequencies_at_zone_boundary_cm-1": {"q = (1/2, 0, 0)": [-20, 12, 21, 22, 27, 30, 36, 39, 39, 45, 45, 51, 52, 59, 63, 64, 66, 66, 72, 76, 78, 90, 96, 98, 114, 118, 121, 121, 123, 126, 128, 132, 136, 137, 144, 147, 148, 151, 158, 162, 173, 175], "q = (0, 0, 1/2)": [9, 13, 17, 18, 24, 32, 33, 33, 37, 41, 46, 58, 60, 60, 62, 65, 70, 70, 74, 76, 77, 79, 87, 92, 94, 96, 110, 111, 119, 121, 128, 128, 137, 137, 137, 143, 150, 152, 163, 167, 177, 179], "q = (1/2, 0, 1/2)": [13, 24, 26, 26, 34, 36, 41, 43, 51, 52, 52, 55, 59, 63, 65, 65, 65, 72, 74, 76, 79, 81, 108, 112, 116, 117, 121, 122, 126, 128, 129, 132, 133, 137, 143, 146, 147, 151, 162, 168, 175, 175], "q = (0, 1/2, 0)": [29, 29, 38, 38, 39, 39, 46, 46, 48, 48, 62, 62, 66, 66, 71, 71, 76, 76, 81, 81, 85, 85, 99, 99, 100, 100, 107, 107, 112, 112, 124, 124, 130, 130, 142, 142, 145, 145, 150, 150, 170, 170], "q = (1/2, 1/2, 0)": [29, 29, 35, 35, 42, 42, 48, 48, 59, 59, 64, 64, 66, 66, 69, 69, 71, 71, 82, 82, 84, 84, 93, 93, 111, 111, 121, 121, 123, 123, 126, 126, 131, 131, 134, 134, 136, 136, 151, 151, 170, 170], "q = (1/2, 1/2, 1/2)": [34, 34, 41, 41, 46, 46, 52, 52, 56, 56, 64, 64, 67, 67, 69, 69, 74, 74, 77, 77, 86, 86, 101, 101, 117, 117, 122, 122, 123, 123, 128, 128, 130, 130, 134, 134, 136, 136, 157, 157, 170, 170], "q = (0, 1/2, 1/2)": [38, 38, 40, 40, 44, 44, 47, 47, 53, 53, 65, 65, 67, 67, 69, 69, 75, 75, 77, 77, 95, 95, 99, 99, 103, 103, 107, 107, 119, 119, 125, 125, 128, 128, 142, 142, 146, 146, 156, 156, 170, 170]}, "dispersion_cm-1": {"(ζ, 0, 0)": {"ζ = 0": [-10, 0, 0, 0, 22, 23, 24, 31, 33, 33, 39, 41, 51, 52, 57, 63, 65, 69, 70, 74, 76, 78, 93, 94, 95, 101, 103, 118, 119, 121, 126, 133, 136, 137, 142, 144, 146, 151, 156, 159, 172, 177], "ζ = 1/4*": [-19, 8, 16, 19, 26, 28, 31, 33, 36, 37, 44, 48, 54, 55, 60, 62, 66, 71, 75, 77, 84, 86, 92, 95, 98, 100, 115, 119, 120, 121, 127, 134, 135, 138, 141, 144, 147, 154, 158, 160, 173, 176], "ζ = 5/12*": [-20, 12, 21, 22, 27, 30, 36, 38, 38, 43, 45, 51, 54, 56, 61, 63, 66, 69, 73, 76, 79, 90, 96, 99, 111, 112, 120, 120, 123, 126, 131, 134, 135, 136, 142, 145, 149, 153, 158, 162, 173, 175], "ζ = 1/2": [-20, 12, 21, 22, 27, 30, 36, 39, 39, 45, 45, 51, 52, 59, 63, 64, 66, 66, 72, 76, 78, 90, 96, 98, 114, 118, 121, 121, 123, 126, 128, 132, 136, 137, 144, 147, 148, 151, 158, 162, 173, 175]}, "(0, ζ, 0)": {"ζ = 0": [-17, 0, 0, 0, 22, 23, 23, 31, 33, 35, 41, 50, 52, 57, 63, 65, 69, 70, 74, 76, 78, 80, 93, 94, 95, 102, 103, 116, 121, 122, 126, 130, 137, 140, 142, 144, 148, 151, 152, 159, 172, 177], "ζ = 1/4*": [20, 26, 29, 39, 41, 42, 46, 51, 53, 54, 57, 60, 60, 65, 70, 72, 73, 77, 80, 88, 88, 93, 96, 97, 107, 109, 112, 114, 117, 118, 120, 122, 126, 127, 129, 131, 131, 145, 146, 155, 168, 173], "ζ = 1/2": [29, 29, 38, 38, 39, 39, 46, 46, 48, 48, 62, 62, 66, 66, 71, 71, 76, 76, 81, 81, 85, 85, 99, 99, 100, 100, 107, 107, 112, 112, 124, 124, 130, 130, 142, 142, 145, 145, 150, 150, 170, 170]}, "(0, 0, ζ)": {"ζ = 0": [0, 0, 0, 22, 22, 23, 31, 33, 33, 39, 41, 49, 52, 57, 63, 65, 69, 70, 74, 76, 78, 80, 93, 94, 95, 99, 103, 115, 118, 121, 122, 126, 136, 137, 140, 142, 151, 151, 159, 163, 176, 177], "ζ = 1/4*": [6, 8, 18, 20, 21, 28, 32, 33, 33, 40, 46, 52, 55, 58, 63, 65, 70, 70, 74, 75, 76, 82, 91, 93, 95, 97, 105, 114, 119, 121, 124, 127, 136, 137, 138, 143, 150, 152, 162, 165, 177, 177], "ζ = 1/2": [9, 13, 17, 18, 24, 32, 33, 33, 37, 41, 46, 58, 60, 60, 62, 65, 70, 70, 74, 76, 77, 79, 87, 92, 94, 96, 110, 111, 119, 121, 128, 128, 137, 137, 137, 143, 150, 152, 163, 167, 177, 179]}}, "density_of_states": {"bin_width_cm-1": 10, "percent_of_modes": [0, 1, 4, 7, 8, 8, 8, 9, 6, 4, 5, 8, 10, 7, 4, 4, 2, 3], "percent_imaginary": 0.1}, "mean_frequency_cm-1": null, "zero_point_energy_meV_per_atom": null, "vibrational_entropy_J_per_K_mol_atoms": null, "isochoric_heat_capacity_J_per_K_mol_atoms": null}, "ground_state": {"method": "r²SCAN+rVV10", "program": "our DFT code", "energy_above_hull_meV_per_atom": 80, "magnetic_order": "none"}, "notes_on_the_results": {"notes": ["There are imaginary modes at 2 of the 8 wavevectors that were calculated. The lowest calculated mode is 20i cm⁻¹ at q = (1/2, 0, 0). It has 39% of its kinetic energy on Bi, 35% on Sb and 27% on Se, and moves the atoms mostly along c. So the crystal would probably distort at 0 K, unless zero-point motion prevents it. Heat can make such a structure stable, which harmonic phonons can't show.", "The optical frequencies at Γ are without the shift of the longitudinal modes, which takes none above the highest.", "The sums over the modes don't count as values, since they need every mode to be real. With every imaginary mode taken as a real one of the same size, the sums over the zone give a mean frequency of 92 cm⁻¹, a zero-point energy of 17.1 meV per atom, and at 298 K an entropy of 48.7 and a heat capacity of 24.5 J/(K·mol of atoms)."]}, "run_times": {"this_property": ["Our DFT code, r²SCAN+rVV10 single point, 120 runs: from 19 s (14 atoms, 128 k-points) to 2.5 min (28 atoms, 64 k-points) on 16 vCPUs, summing to 3.0 h.", "Our DFT code, r²SCAN DFPT permittivity and Born charges with their ground state (14 atoms, 84 k-points, 450-point k-mesh for the density and further k-points of its own for the field's response): 4.3 min on 32 vCPUs (AMD EPYC).", "phonopy, phonon spectrum and thermal properties from given force constants (14 atoms): 3 s on 4 vCPUs (AMD EPYC).", "phonopy, phonon density of states from given force constants (14 atoms): 2 s on 4 vCPUs (AMD EPYC).", "phonopy, phonon dispersion from given force constants (14 atoms): 2 s on 4 vCPUs (AMD EPYC).", "Together these used 51 vCPU-hours."]}}